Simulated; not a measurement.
{"step": "NbH3(cyclo[CCHCHCHCH])(Cp)* → NbH3(Cp)* + cyclo[CCHCHCHCH]*", "abbreviations": {"Cp": "cyclopentadienyl, C5H5"}, "face": "NbSi₂(10-12)", "about": "Part of a network of reactions for the thermal atomic layer deposition of NbSi2 on itself. The slab was cut from the crystal at rev-vdW-DF2's lattice (a = 4.810, c = 6.607 Å), and is 7.6 Å thick, with its lowest 52% of atoms held and Si outermost. In rev-vdW-DF2 it had the lowest surface energy, by only 1 to 3%, of 24 endings of 6 low-index faces that aren't polar, each in its smallest cell, at chemical potentials midway between those of the film's equilibria with its two neighbouring solids. In rev-vdW-DF2's tests of this slab with Cl, CO and an adatom, a finer k-mesh than the energies' moved an energy of adsorption by up to 0.006 eV (0.5%), a wider cell (where the site was the same) by 0.01 eV (1.0%), and more held layers by 0.03 eV (2.5%), where the percentages are of those energies' mean size.", "method": "Plane-wave PAW DFT in our DFT code. rev-vdW-DF2 made the structures and vibrations, from starts that learned potentials proposed, and r²SCAN+rVV10, optB88-vdW and RPBE are single points on those structures. optB88-vdW is close kin to rev-vdW-DF2, so their agreement shows little, and RPBE has no dispersion, so it binds large fragments too weakly. A star marks what is adsorbed. Each fragment is alone in its cell on a clean face, where a film that grows is crowded and rough. Energies are electronic, with no zero-point energy unless they say so. The slab is Nb36Si80, with its lowest 60 atoms held, in a cell of 2.05 nm² by 25 Å, with a dipole correction. Its k-mesh is 2×2 shifted for structures and 2×2 shifted for energies, which are extrapolated from a Gaussian smearing of 0.2 eV. Each energy had a search for lower electronic states. rev-vdW-DF2's also tested for a magnet, and the other methods have spin only where it found one. Wavenumbers are with the slab held still, so by the reduced mass the stretch of a bond to one of its atoms is too low, by up to about half where that atom is much the lighter. Reactants and products are each at their lowest found, and apart, from runs that aren't among those timed here. Atoms count as bonded within 1.22 times the sum of their covalent radii plus 0.1 Å, and hollows of different stacking aren't told apart.", "search": "The learned potential PET-MAD began 32 scans, and refined the lowest, which it also tried at 24 other places. Another learned potential climbed from 32 copies of the lowest tops. DFT tried 2 of the lowest paths, and a lower one may exist. Moves between sites and conformers are taken to be faster than the step. One calculator jumped between all these structures, which is the likely cause of any warning on its trajectory's energy.", "known_errors": ["Against 15 barriers of small molecules on Ru, Rh, Ir and NiAl, derived from measurements (three are those of functionals that match molecular beams, one of them RPBE), the mean absolute error was 0.41 eV (46% of the mean size) in rev-vdW-DF2, 0.50 (55%) in r²SCAN+rVV10, 0.35 (39%) in optB88-vdW and 0.16 (18%) in RPBE. On average rev-vdW-DF2 put the 7 from the gas 0.56 eV (77%) too low, the 5 splittings on the surface 0.29 eV (31%) too low and the 3 recombinations 0.28 eV (22%) too high. In rev-vdW-DF2, 29 differences between them of over 0.2 eV (0.87 on average) were 58% off, and 86% had the right sign. So rev-vdW-DF2 missed our pass mark (0.2 eV and 25%, with differences under 50% off and 85% right in sign). RPBE met it. Trends between faces are barely tested. No measured case had a halogen, a precursor or a large ligand, or was on Mo or a silicide.", "In all 26 whole reactions that were checked against tabulated enthalpies (of metal halides, carbonyls and RuO₄), all four methods put the way from the gaseous precursor to the film too far uphill, by a mean 1.6 to 1.9 eV a molecule (47% to 57% of the mean size). Their spread doesn't show this error, and how it's shared among the steps is unknown.", "A random 162 steps were searched again on PET-MAD alone, about three times as hard and from another seed. In rev-vdW-DF2 its top was over 0.1 eV lower (about 14% of a typical barrier) in 24, and that much higher in 11. Only 10 of the lower ones were converged saddles that lead to the products, and those were at most 0.5 eV lower.", "As a test of the program alone, VASP made r²SCAN+rVV10 single points on the same structures for 1099 steps of smaller fragments without spin. Its barriers differed from our DFT code's by a mean 0.004 eV (0.6% of their mean size), and by at most 0.03."], "outcome": "The top is a saddle that was converged on DFT's forces, with a negative curvature along its mode. DFT relaxations from its two sides gave the structures before and after it. Those could stop at 0.05 eV/Å, so either may be a shelf and no true minimum.", "top_above_the_reactants_eV": {"rev-vdW-DF2": 1.2, "r²SCAN+rVV10": 1.38, "optB88-vdW": 1.13, "RPBE": 0.94, "range": "0.44 eV, 38% of their mean size (0.25 eV without RPBE)"}, "reaction_energy_eV": {"rev-vdW-DF2": -1.11, "r²SCAN+rVV10": -1.24, "optB88-vdW": -1.07, "RPBE": -0.93, "range": "0.31 eV, 29% of their mean size (0.17 eV without RPBE)", "signs": "agree"}, "rates": {"about": "By transition-state theory, at kT/h over the highest in free energy of the top and the two sides, with no tunnelling, diffusion or count of equivalent paths. Where two fragments meet, a constant is per site, and is to be multiplied by both coverages. The adsorbate's atoms vibrate harmonically on a rigid slab, with imaginary modes and those under 50 cm⁻¹ raised to that, which understates the entropy of what is loosely bound.", "°C": [200, 300, 400], "forward": {"rev-vdW-DF2_zero_point_change_to_the_top_eV": -0.02, "rev-vdW-DF2_prefactor_over_the_top_at_300_°C_per_s": "7.6e+13", "log10_rate_constant_per_s": {"rev-vdW-DF2": [1.2, 3.5, 5.1], "r²SCAN+rVV10": [-0.6, 2.0, 3.8], "optB88-vdW": [2.1, 4.2, 5.7], "RPBE": [4.1, 5.9, 7.1], "range": [4.7, 3.9, 3.3], "range_without_RPBE": [2.7, 2.2, 1.9]}}, "backward": {"rev-vdW-DF2_zero_point_change_to_the_top_eV": -0.06, "rev-vdW-DF2_prefactor_over_the_top_at_300_°C_per_s": "2.1e+14", "log10_rate_constant_per_s": {"rev-vdW-DF2": [-9.8, -5.5, -2.5], "r²SCAN+rVV10": [-13.0, -8.2, -4.7], "optB88-vdW": [-8.6, -4.5, -1.6], "RPBE": [-5.0, -1.6, 0.9], "range": [8.0, 6.6, 5.6], "range_without_RPBE": [4.4, 3.7, 3.1]}}}, "in_rev-vdW-DF2": {"apart": {"NbH3(cyclo[CCHCHCHCH])(Cp)*": "Nb to 2 Nb and 1 Si; C to 1 Nb and 1 Si; H to 2 Nb; H to 1 Nb (×2)", "NbH3(Cp)*": "Nb to 3 Nb and 3 Si; H to 1 Nb and 1 Si; H to 2 Nb (×2)", "cyclo[CCHCHCHCH]*": "C to 1 Nb and 1 Si; C to 1 Nb (×4)"}, "along_the_path": {"before": {"eV_against_the_top_on_the_structures_mesh": -1.17, "parting_Nb1–C12_Å": 2.4, "bonded": "Nb to 2 Nb and 1 Si; C to 1 Nb and 1 Si; H to 2 Nb; H to 1 Nb (×2)"}, "top": {"eV_against_the_top_on_the_structures_mesh": 0.0, "parting_Nb1–C12_Å": 3.06, "bonded": "Nb to 2 Nb and 2 Si; C to 1 Nb and 1 Si; H to 2 Nb; H to 1 Nb (×2)"}, "after": {"eV_against_the_top_on_the_structures_mesh": -0.57, "parting_Nb1–C12_Å": 4.11, "bonded": "Nb to 2 Nb and 3 Si; C to 1 Nb and 1 Si; H to 2 Nb; H to 1 Nb (×2)"}}, "at_the_top": {"bonds_to_the_slab_Å": {"Nb1–Si(s)": [2.76, 3.29], "Nb1–Nb(s)": [2.91, 3.08], "C12–Si(s)": [1.85], "C12–Nb(s)": [2.71], "H21–Nb(s)": [1.95, 2.07], "H22–Nb(s)": [1.97], "H23–Nb(s)": [2.0]}, "own_bonds_Å": {"Nb1–C2": 2.38, "Nb1–C4": 2.39, "C2–C4": 1.43, "Nb1–C6": 2.41, "C4–C6": 1.43, "Nb1–C8": 2.41, "C6–C8": 1.43, "Nb1–C10": 2.39, "C2–C10": 1.42, "C8–C10": 1.42, "C12–C13": 1.47, "C13–C15": 1.38, "C15–C17": 1.44, "C12–C19": 1.45, "C17–C19": 1.39, "Nb1–H21": 1.9, "Nb1–H22": 1.87, "Nb1–H23": 1.84}, "bader_charge_e": -1.3, "bader_charges_e": {"Nb1": 1.47, "C2": -0.14, "C4": -0.16, "C6": -0.15, "C8": -0.13, "C10": -0.14, "C12": -0.93, "C13": -0.08, "C15": -0.05, "C17": -0.05, "C19": -0.09}, "work_function_eV": {"clean": 4.98, "with_it": 4.42}, "d_band_centre_of_the_bonded_atoms_when_clean_eV": 0.63, "largest_move_of_a_slab_atom_Å": 0.17, "wavenumbers_cm-1": "124i 45 50 54 61 84 101 119 135 138 224 258 321 322 344 484 557 566 575 588 593 617 698 714 783 794 806 819 821 824 842 843 871 873 907 994 997 1000 1032 1044 1048 1049 1056 1104 1111 1117 1128 1153 1244 1263 1327 1337 1345 1349 1383 1386 1408 1410 1416 1470 3102 3104 3112 3123 3132 3137 3143 3150 3157", "structure_Å": "Nb1 0.00 0.00 1.57; C2 0.22 -0.56 3.88; H3 1.03 -1.22 4.19; C4 -1.09 -0.96 3.47; H5 -1.47 -1.98 3.43; C6 -1.83 0.21 3.13; H7 -2.86 0.25 2.80; C8 -0.97 1.34 3.33; H9 -1.23 2.38 3.15; C10 0.29 0.86 3.79; H11 1.18 1.46 3.97; C12 2.74 1.37 1.46; C13 3.40 0.40 2.35; H14 3.53 -0.66 2.11; C15 3.83 1.06 3.48; H16 4.37 0.62 4.31; C17 3.47 2.45 3.36; H18 3.70 3.23 4.08; C19 2.81 2.65 2.15; H20 2.38 3.58 1.80; H21 -0.59 -0.27 -0.21; H22 1.29 -1.30 1.23; H23 -0.26 1.68 0.87; Nb(s) -0.40 1.44 -1.11; Nb(s) 1.02 -1.49 -0.71; Si(s) 1.98 0.87 -0.15; Si(s) -1.32 -2.59 0.03; Nb(s) 4.24 2.10 -0.66"}}, "notes": ["Whatever has over nine atoms other than H is in a wider cell than the rest. Each energy is taken against its own cell's clean slab."], "doubts": ["Some of these results are doubtful; see the notes after them."], "notes_on_the_results": {"doubts": ["NbH3(Cp)* moves an atom of the slab by 1.57 Å, so it doesn't simply lie on the face as that was cut.", "cyclo[CCHCHCHCH]* moves an atom of the slab by 1.01 Å, so it doesn't simply lie on the face as that was cut."]}, "run_times": ["a search for a fragment's poses with the learned potential PET-MAD (139 atoms): 1,184 s on 16 vCPUs (AMD EPYC).", "a search for a step's saddles with the learned potential PET-MAD (139 atoms): 3,046 s on 16 vCPUs (AMD EPYC).", "rev-vdW-DF2 search for a saddle and its ends in our DFT code, with the learned potential PET-MAD choosing the steps (139 atoms): 1,864 s on 16 vCPUs (AMD EPYC).", "rev-vdW-DF2 relaxation of a slab in our DFT code (116 atoms): 73 s on 16 vCPUs (AMD EPYC).", "rev-vdW-DF2 single point on a slab in our DFT code, with a search for lower electronic states, 3 runs (116 to 139 atoms): 48 to 345 s each on 16 vCPUs (AMD EPYC).", "r²SCAN+rVV10 single point on a slab in our DFT code, with a search for lower electronic states, 2 runs (116 to 139 atoms): 156 to 195 s each on 16 vCPUs (AMD EPYC).", "optB88-vdW single point on a slab in our DFT code, with a search for lower electronic states, 2 runs (116 to 139 atoms): 54 to 101 s each on 16 vCPUs (AMD EPYC, Intel Xeon).", "RPBE single point on a slab in our DFT code, with a search for lower electronic states, 2 runs (116 to 139 atoms): 36 to 42 s each on 16 vCPUs (AMD EPYC).", "searches for saddles and their ends with a learned potential, and not DFT (139 atoms): 31 s on one shared H100.", "rev-vdW-DF2 force constants of an adsorbate by finite differences in our DFT code, 4 runs (139 atoms): 924 to 2,209 s each on 16 vCPUs (AMD EPYC, Intel Xeon)."]}